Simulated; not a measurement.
{"formula": "AgAu4Bi", "space_group": "P6/mmm", "property": "band gap", "method": {"name": "HSE06, without phonons or spin–orbit coupling, but for the values that name the coupling", "program": "dft", "known_error": "In our tests HSE06 closed several narrow gaps, of up to 0.3 eV, and an optical one of 0.75 eV. A zero can also be false where the real crystal has a lower symmetry."}, "structure": {"cell": {"a": 4.801, "c": 5.947}, "sites": [["Ag", "1a", 0, 0, 0], ["Au", "4h", "1/3", "2/3", 0.2374], ["Bi", "1b", 0, 0, 0.5]], "relaxed_in": "r²SCAN", "starting_structure": "a calculated one from the Alexandria database"}, "values": {"band_gap_eV": 0.0, "band_gap_with_spin_orbit_eV": 0.0}, "ground_state": {"method": "r²SCAN", "program": "dft", "energy_above_hull_meV_per_atom": 109, "band_gap_eV": 0.0, "band_gap_with_spin_orbit_eV": 0.0, "magnetic_order": "none"}, "notes_on_the_results": {"notes": ["When HSE06 is made self-consistent with spin–orbit coupling, there is still no gap."]}, "run_times": {"this_property": ["HSE06 single point with band energies (6 atoms, 180 k-points, bands at 4 k-points): 33 s on 16 vCPUs (Intel Xeon).", "r²SCAN+SOC single point with band energies (6 atoms, 294 k-points, with a search for the band edges over many further k-points): 8 s on 16 vCPUs (Intel Xeon).", "HSE06+SOC single point with band energies (6 atoms, 180 k-points, bands at 2 k-points): 2.1 min on 16 vCPUs (AMD EPYC).", "Together these used 45 vCPU-minutes."]}}